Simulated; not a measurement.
{"formula": "Ni5Cu6", "space_group": "C2/m", "property": "plasma frequency and Fermi velocity", "method": {"name": "r²SCAN", "program": "The DFT code and BoltzTraP2 26.3.1", "known_error": "In our tests on 28 metals, its plasma frequencies missed the measured ones by 13% in the median and were mostly too high, most of all in the magnets Fe and FeSn, at 1.7 and 2.6 times the measured."}, "notes": ["BoltzTraP2 interpolated the bands from 12564 irreducible k-points. The sums over the Fermi surface are at 300 K, without spin–orbit coupling. The plasma frequency is Drude's, unscreened. All electrons are taken to have one mean free path λ, which isn't calculated. Correlations that make electrons heavier are left out.", "These are the figures of the magnetic order that is given, and can change much with that order."], "caution": "The crystal's structure or ground state is in some doubt; see the notes after the results.", "values": {"plasma_frequency_eV": 4.7, "rms_fermi_velocity_1e5_m_per_s": 3.43, "resistivity_times_mean_free_path_1e-16_ohm_m2": 11.1, "lowest_plasma_frequency_eV": 4.55, "highest_plasma_frequency_eV": 4.92, "resistivity_times_mean_free_path_along_best_axis_1e-16_ohm_m2": 10.8, "resistivity_times_mean_free_path_along_worst_axis_1e-16_ohm_m2": 11.6, "spin_polarisation_of_current_percent": 74}, "structure": {"cell": {"a": 12.727, "b": 3.521, "c": 5.571, "beta": 105.36}, "sites": [["Ni", "2a", 0, 0, 0], ["Ni", "4i", 0.2716, 0, 0.3701], ["Ni", "4i", 0.3631, 0, 0.8143], ["Cu", "4i", 0.0909, 0, 0.4527], ["Cu", "4i", 0.1824, 0, 0.9109], ["Cu", "4i", 0.4536, 0, 0.2689]], "relaxed_in": "r²SCAN", "starting_structure": "a calculated one from the Alexandria database"}, "ground_state": {"method": "r²SCAN", "program": "dft", "energy_above_hull_meV_per_atom": 50, "magnetic_order": "ferromagnetic", "kind_of_order_is_decided_in_this_method": false}, "notes_on_the_results": {"notes": ["The plasma frequency is 4.92 eV at 15° from [10−1], 4.63 at 29° from [101] and 4.55 along b, with a root mean square of 4.70.", "The resistivity times λ is 10.8 × 10⁻¹⁶ Ω m² along b, 10.9 at 8° from the normal to the ab plane and 11.6 at 8° from a, with a harmonic mean of 11.1.", "The mean plasma frequency is 4.38 eV for the majority spin and 1.70 eV for the minority spin, which add in squares. In these sums the two spins have 0.16 and 0.62 states per eV and atom, with root-mean-square velocities of 6.99 and 1.40 × 10⁵ m/s. With one relaxation time, the current's spin polarisation is 74%, in favour of the majority spin.", "The remaining notes are on the crystal's structure and ground state.", "The magnetic order is undecided, since the lowest states are too close to rank with confidence. DFT often gives a metal weak moments that the real one lacks, so this one's may not be real."]}, "run_times": {"this_property": ["r²SCAN single point with band energies, 59 runs (11 atoms, 864 k-points, spin-polarised): from 35 s (bands at 176 k-points) to 69 s (bands at 349 k-points) on 16 vCPUs, summing to 49 min.", "BoltzTraP2, band interpolation and Boltzmann transport, 3 runs (11 atoms): from 21 s (19 bands, 176 irreducible k-points) to 35 s (21 bands, 1,318 irreducible k-points) on 4 vCPUs (AMD EPYC), summing to 79 s.", "BoltzTraP2, band interpolation and Boltzmann transport, 2 runs (11 atoms, 21 bands): 1.9 min (3,958 irreducible k-points) and 7.3 min (12,564 irreducible k-points) on 32 vCPUs.", "Together these used 18 vCPU-hours."]}}